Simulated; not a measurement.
{"formula": "ErMo6S8", "space_group": "R-3", "property": "Bader charges", "method": {"name": "r²SCAN, with Bader's analysis of the density", "program": "our DFT code", "known_error": "In our tests on ten compounds of lanthanides with 4f in the core, our DFT code's charge on the lanthanide was 0.03 to 0.08 e higher than VASP's, and no other element's differed by more."}, "notes": ["A Bader charge is not an oxidation state: in a salt it's usually smaller, and in an alloy it also counts how the atoms share the space.", "Our own script averages the atoms' charges, and gives any maximum of the density on a bond between two like atoms of a non-metal or metalloid to those atoms.", "Electrons between the atoms, as in an electride, count as an atom's unless the density has a maximum there.", "The remaining notes are on the crystal's structure and ground state.", "Er is calculated as trivalent, with its 4f electrons held in the core, so their moment and levels are left out. Its PAW file is pslibrary's, regenerated with an added f projector that was set by agreement with VASP."], "structure": {"cell": {"a": 9.119, "c": 11.277}, "sites": [["Er", "3a", 0, 0, 0], ["Mo", "18f", 0.0183, 0.1759, 0.402], ["S", "6c", 0, 0, 0.237], ["S", "18f", 0.003, 0.6216, 0.7487]], "relaxed_in": "r²SCAN", "starting_structure": "a calculated one from the Materials Project"}, "values": {"mean_charges_e": {"Er": 2.02, "Mo": 0.98, "S": -0.99}, "mean_basin_volumes_Å3": {"Er": 15.8, "Mo": 13.2, "S": 22.0}}, "ground_state": {"method": "r²SCAN", "program": "our DFT code", "energy_above_hull_meV_per_atom": 0, "magnetic_order_without_4f_moments": "none"}, "notes_on_the_results": {"notes": ["The remaining notes are on the crystal's structure and ground state.", "The ground state's Fermi level lies about 0.2 eV below a gap of about 1.1 eV, with 1 hole between them for every 15 atoms."]}, "run_times": {"this_property": ["Our DFT code, r²SCAN single point with Bader charges (15 atoms, 432 k-points): 17 s on 16 vCPUs (AMD EPYC)."]}}